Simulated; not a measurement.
{"formula": "GdRh", "space_group": "Pm-3m", "property": "sound speeds, the Debye temperature, and rough estimates of the thermal conductivity", "method": {"name": "Christoffel's equation for sound, starting from the crystal as relaxed in PBEsol", "program": "dft", "run_in": "PBEsol", "by_quantity": ["Debye temperature, longitudinal speed of sound, transverse speed of sound: PBEsol, from the elastic constants"], "in_general": "The elastic constants, from strained cells in the ground state's own method, give the speeds and the Debye temperature. Cahill's model gives the conductivity of a glass, and Slack's formula a rough one for the crystal, with no scattering calculated and the anharmonicity guessed from Poisson's ratio. In our test on 51 measured crystals, with r²SCAN's elastic constants, Slack's was typically off by a factor of 2.6, either way. The ground state's own program gives the stresses. Our own scripts fit the elastic constants to them, and apply the published formulas."}, "structure": {"cell": {"a": 3.405}, "sites": [["Gd", "1a", 0, 0, 0], ["Rh", "1b", 0.5, 0.5, 0.5]], "relaxed_in": "PBEsol", "starting_structure": "a measured one from the Crystallography Open Database"}, "values": {"longitudinal_sound_speed_of_a_polycrystal_in_km/s": 3.73, "shear_sound_speed_of_a_polycrystal_in_km/s": 1.56, "Debye_mean_of_the_sound_speeds_in_km/s": 1.76, "highest_sound_speed_in_any_direction_in_km/s": 3.81, "lowest_sound_speed_in_any_direction_in_km/s": 1.38, "acoustic_impedance_of_a_polycrystal_in_MRayl": 40.8, "Debye_temperature_from_the_elastic_constants_in_K": 194, "least_lattice_thermal_conductivity_at_300_K_by_Cahill's_model_in_W/(m_K)": 0.5, "lattice_thermal_conductivity_at_300_K_by_Slack's_formula_in_W/(m_K)": null}, "notes_on_the_results": {"notes": ["Sound, from the elastic constants by the DFT code's PBEsol: in a polycrystal 3.73 km/s lengthwise and 1.56 in shear, from a bulk modulus of 117 GPa, a shear modulus of 26.7 GPa and a density of 10.95 g/cm³. Its acoustic impedance is 40.8 MRayl.", "The three waves' speeds in km/s are 3.64, 1.69 and 1.69 along a. Over all directions they range from 1.38 to 3.81.", "Debye temperature: 194 K, from a mean speed of 1.76 km/s, which is over the single crystal's directions and weights the slowest waves most.", "Cahill's model gives 0.50 W/(m K) at 300 K for the conductivity that its lattice would have as a glass, which is roughly the least that it could have.", "In PBEsol it is a metal, whose electrons carry and scatter heat, so Slack's estimate is left out."]}, "run_times": {"this_calculation": ["PBEsol relaxation in a fixed cell for the elastic constants, 2 runs (2 atoms, 24×24×24 k-mesh, spin-polarised, 1 step): 20 to 40 s each on 16 vCPUs.", "PBEsol relaxation in a fixed cell for the elastic constants (2 atoms, 24×24×24 k-mesh, spin-polarised, 1 step): 17 s on 4 vCPUs (AMD EPYC).", "Together these used 17 vCPU-minutes."]}}